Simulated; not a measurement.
{"formula": "CaZn(TeO3)2", "space_group": "C2/c", "property": "band gap", "method": {"name": "HSE06, without phonons or spin–orbit coupling, but for the values that name the coupling", "program": "dft"}, "notes": ["HSE06's band edges were sought on its k-mesh, at points where the ground state's bands lie at or near their edges, and where its own levels pointed to a narrower gap. So a place that symmetry doesn't fix is usually taken from those bands, and is only rough.", "The change that spin–orbit coupling makes to the gap is from HSE06 made self-consistent with it.", "Coordinates of k are in the reciprocal axes of the conventional cell."], "structure": {"cell": {"a": 8.613, "b": 13.644, "c": 5.803, "beta": 98.61}, "sites": [["Ca", "4e", 0, 0.1579, 0.25], ["Zn", "4e", 0, 0.7512, 0.25], ["Te", "8f", 0.2032, 0.4076, 0.1658], ["O", "8f", 0.0831, 0.2975, 0.0477], ["O", "8f", 0.1528, 0.1621, 0.6237], ["O", "8f", 0.1817, 0.0714, 0.0746]], "relaxed_in": "r²SCAN+rVV10", "starting_structure": "a calculated one from the Alexandria database"}, "values": {"band_gap_eV": 4.45, "gap_type": "indirect", "valence_top_at": "near k = (0.39, 0, −0.47)", "conduction_bottom_at": "near k = (0.27, 1, 0.14)", "least_direct_gap_eV": 4.59, "least_direct_gap_at": "near k = (0.43, 0, −0.25)", "band_gap_with_spin_orbit_eV": 4.44, "least_direct_gap_with_spin_orbit_eV": 4.58}, "ground_state": {"method": "r²SCAN+rVV10", "program": "dft", "energy_above_hull_meV_per_atom": 77, "band_gap_eV": 3.5, "band_gap_with_spin_orbit_eV": 3.49, "magnetic_order": "none"}, "notes_on_the_results": {"on_the_method": {"known_error": "In our tests on crystals other than halides to which it gave 4 to 6 eV, HSE06 missed 14 measured band gaps by 0.4 eV on average, nearly always too narrow, and 28 edges of absorption by as much, either way."}}, "run_times": {"this_property": ["HSE06 single point with band energies, 2 runs (20 atoms): 23 s (12 k-points, bands at 3 k-points) and 36 s (24 k-points, bands at 7 k-points) on 16 vCPUs (AMD EPYC).", "HSE06+SOC single point with band energies (20 atoms, 12 k-points, bands at 3 k-points): 94 s on 32 vCPUs (AMD EPYC).", "Together these used 66 vCPU-minutes."]}}